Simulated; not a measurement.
{"formula": "TlF3", "space_group": "Im-3", "property": "refractive index and optical absorption", "method": {"name": "r²SCAN by independent particles, moved to HSE06's gap, without excitons, local fields, phonons or spin–orbit coupling", "program": "dft", "known_error": "In our tests on 54 crystals with direct gaps over 1.2 eV, it missed the refractive index measured below the gap by 3% on average, while Abbe numbers were about a quarter too high, and absorption near the edge was often only half the measured."}, "notes": ["If p, d or f levels of Tl form a band edge, spin–orbit coupling mixes them, which can brighten a weak or forbidden transition, though not one that parity forbids.", "The onsets share the error of HSE06's gap. In our tests on 150 semiconductors to which it gave 1 to 4 eV, HSE06 missed the measured gap by 0.3 eV on average, and was up to about 1 eV too narrow in ionic ones.", "The remaining notes are on the crystal's structure and ground state.", "The gap of a halide in r²SCAN is typically 25 to 35% too narrow, by our tests."], "values": {"refractive_index_at_long_wavelengths": 1.59, "electronic_permittivity": 2.54, "refractive_index_at_589_nm": 1.62, "abbe_number": 27, "onset_of_direct_absorption_at_1_per_μm_eV": 4.37, "onset_above_band_gap_eV": 1.08, "onset_of_direct_absorption_at_10_per_μm_eV": 4.89, "direct_absorption_at_589_nm_per_μm": 0, "efficiency_of_an_ideal_solar_cell_0.5_μm_thick_by_direct_absorption_percent": 0.0}, "structure": {"cell": {"a": 8.243}, "sites": [["Tl", "8c", 0.25, 0.25, 0.25], ["F", "24g", 0, 0.188, 0.3008]], "relaxed_in": "r²SCAN", "starting_structure": "a calculated one from the Open Quantum Materials Database"}, "ground_state": {"method": "r²SCAN", "program": "dft", "energy_above_hull_meV_per_atom": 51, "magnetic_order": "none"}, "notes_on_the_results": {"notes": ["Every transition is moved up by 1.09 eV, which makes the least direct gap 3.31 eV, as in HSE06. The band gap in HSE06 is 3.29 eV, and without phonons nothing is absorbed between the two.", "The transition across r²SCAN's least direct gap, at Γ, is forbidden or nearly so: its Kane energy 2|p|²/m is under 0.01 eV. The first transition at that point whose mean Kane energy is 1 eV or more lies 1.07 eV higher.", "Direct absorption that is under 1 per μm, but can still matter in a thick piece, begins at the least direct gap of 3.31 eV.", "Up to 10 eV, the mean ε₂, smoothed by 0.1 eV, has a peak of 2.7 at 6.9 eV.", "The remaining notes are on the crystal's structure and ground state.", "The crystal lies 51 meV per atom above another structure of this formula, a measured one (COD 1523805) in space group Pnma."]}, "run_times": {"this_property": ["HSE06 single point (16 atoms, 32 k-points): 18 s on 16 vCPUs (Intel Xeon).", "r²SCAN single point with independent-particle optics (16 atoms, 4×4×4 k-mesh, 125 bands, k·p interpolation between the k-points): 83 s on 4 vCPUs (Intel Xeon).", "r²SCAN single point with independent-particle optics (16 atoms, 4×4×4 k-mesh, 1 k-point for the optics, 25 empty bands): 14 s on 4 vCPUs (Intel Xeon).", "Together these used 11 vCPU-minutes."]}}